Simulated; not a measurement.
{"about": "The threshold displacement energy is the least kinetic energy that one atom of a crystal has to be given for a defect to be left behind. It decides which ions and electrons damage the crystal in plasma etching, ion implantation and electron microscopy, and it depends strongly on the direction of the kick. This record gathers one atom's thresholds in all the directions that were calculated, each of which has a record of its own. Simulators of implantation and radiation damage take the mean over directions. The damage may be among any of the crystal's elements, and not only the struck one.", "case": "N, bonded to 3 Si, in Si2N2O (sinoite structure)", "method": "Born–Oppenheimer molecular dynamics in r²SCAN, in VASP (plane waves to 400 eV, the PAW files Si_GW, N_GW_new, O_GW_new, the Γ point alone, no spin, and Gaussian smearing of 0.1 eV), in a cell of 200 atoms at the lattice constants of r²SCAN. One atom of the relaxed crystal is given the kick, and our own velocity Verlet integrator moves the atoms on VASP's forces. Friction on the half of the atoms that lie farthest from the kick stands in for the rest of the crystal. A trajectory ends once every atom is back on a site of its own element, though not necessarily its first one, or once the damage has stopped changing. What is left is then relaxed, and counts as damage if an atom is still out of place and the cell lies over 0.5 eV above the perfect one. The kick is raised in strides of 20%, or more while no atom gets far, and the first stride that leaves damage is halved. Where an atom first went over 1.8 bonds and came back, at under two thirds of the threshold, the kicks 9.5% on either side are tried too.", "limits": "The nuclei are classical and start at rest, with no thermal or zero-point motion, which would blur the threshold. The electrons stay in their lowest state without spin, so excited states and doping play no part. The cell as a whole is neutral, though a vacancy and an interstitial in it can take opposite charges. Damage counts as lasting if it's still there at the end, however small the barrier to its healing, so much of it may not survive at room temperature. A stronger kick doesn't always leave more damage, and a narrow window of damage can be missed between the kicks that were tried, or below them.", "tests_of_the_method": "The cell's size, the friction and the rules for ending a trajectory were tested without DFT, on 180 thresholds in eight classical models of Si, diamond, SiC, GaN, CdTe, quartz and MgO, against longer runs in cells of about 4,000 atoms with no friction, and with the damage relaxed in both. Of the thresholds for any damage, 60% were the same and 86% within 20%, but 8% differed by over a factor of 1.5, and those for a vacancy and an interstitial did about as well. In the same models a search in steps of 9.5% found a lower window of damage in a tenth of the cases, a median 30% lower. The PAW files' errors at short range are from two free atoms' energy in r²SCAN, in VASP at 400 eV, less that with all electrons, in PySCF. Of 24 relaxed vacancy–interstitial pairs that were drawn at random (in Al2O3, AlN, GaAs, Ge, MgO, Si3N4, SiC, SiGe, SiO2), and run for 0.5 ps at about 250 K, 24 lasted. ", "lab_check": "In oxides this method missed its check against measurements. It sets r²SCAN's least threshold for a vacancy and an interstitial, over 10 to 16 directions, against one study's least threshold for each atom, as measured by irradiation with electrons: Al in Al2O3, 16.4 against 18 eV (−9%, Radiation Effects 74, 181 (1983)); O in Al2O3, 21.6 against 76 eV (−72%, Radiation Effects 74, 181 (1983)); O in MgO, 19.7 against 49 eV (−60%, J. Chem. Phys. 90, 807 (1989)). Other measurements for O in Al2O3 run from 40 to 90 eV. The median error is 60%, against a pass mark of 25%. Of the 3 pairs whose measured values differ by a factor of 1.5 or more, 3 are in the right order, against a mark of 80%, and the error in their log ratios is 81% of those ratios' size, against a mark of 50%. That is 3 of the 6 atoms that were planned, and the rest were left out for their cost and their little use in chips. Our damage may be among any element and has to last only a picosecond or less, whereas a measurement is put down to one element, and sees only defects that last far longer. The cause of the miss isn't known. These lowest pairs were each run for 0.5 ps at about 280 K and at 890 K. That of O in Al2O3 healed in one of its two runs, but the next lowest, at 23.7 eV, lasted, as did the other two.", "crystal_in_r²SCAN": {"name": "Si2N2O (sinoite structure)", "axes_in_which_directions_are_indexed_Å": {"a": [8.882, 0.0, 0.0], "b": [0.0, 5.493, 0.0], "c": [0.0, 0.0, 4.853]}, "volume_per_atom_Å³": 11.84, "masses_Da": {"Si": 28.08, "N": 14.01, "O": 16.0}, "shortest_distance_between_the_supercell's_images_Å": 14.3, "the_struck_atom's_bonds_Å": {"Si": [1.72, 1.72, 1.73]}, "the_struck_atom's_Bader_charge": -2.3, "mean_Bader_charges": {"Si": 3.12, "N": -2.3, "O": -1.63}}, "threshold_in_r²SCAN_for_any_lasting_damage": {"least_found": {"eV": 16.4, "direction": "random direction 1, along [−0.17 1 −0.64], 54° from pointing at a bonded neighbour"}, "mean_over_random_directions": {"eV": 19.5, "standard_error_eV": 1.9, "standard_error_as_percent": 10, "directions": 6}}, "threshold_in_r²SCAN_for_a_vacancy_and_an_interstitial": {"least_found": {"eV": 16.4, "direction": "random direction 1, along [−0.17 1 −0.64], 54° from pointing at a bonded neighbour"}, "mean_over_random_directions": {"eV": 20.2, "standard_error_eV": 2.0, "standard_error_as_percent": 10, "directions": 6}}, "by_direction_in_r²SCAN": [{"direction": "about 3° off [1 0 0], 59° from pointing at a bonded neighbour", "unit_vector": [0.999, 0.051, -0.013], "for_any_lasting_damage_eV": 18.0, "for_a_vacancy_and_an_interstitial_eV": 18.0}, {"direction": "about 3° off [0 1 0], 26° from pointing at a bonded neighbour", "unit_vector": [0.007, 0.999, 0.052], "for_any_lasting_damage_eV": 26.0, "for_a_vacancy_and_an_interstitial_eV": 26.0, "doubts": ["Some of these results are doubtful; see the notes after them."], "notes_on_the_results": {"doubts": ["At 27.1 eV an atom ends 0.81 bonds from its own site, close to where that site would count as empty or not, so the threshold for a vacancy may rest on our choice of that limit."]}}, {"direction": "about 3° off [0 0 1], 63° from pointing at a bonded neighbour", "unit_vector": [-0.05, 0.014, 0.999], "for_any_lasting_damage_eV": 59.0, "for_a_vacancy_and_an_interstitial_eV": 59.0, "note": "The site that is emptied is one of O."}, {"direction": "about 3° off [−1 0 0], 76° from pointing at a bonded neighbour", "unit_vector": [-0.999, 0.052, -0.008], "for_any_lasting_damage_eV": 18.0, "for_a_vacancy_and_an_interstitial_eV": 18.0}, {"direction": "about 3° off the line of one of its bonds, towards that neighbour, 3° from pointing at a bonded neighbour", "unit_vector": [-0.225, -0.037, -0.974], "for_any_lasting_damage_eV": 70.8, "for_a_vacancy_and_an_interstitial_eV": 70.8, "note": "In this direction the damage was watched three times as long as in others, since that of one kick had healed, or seemed to change, after the usual time."}, {"direction": "about 3° off the line of one of its bonds, away from that neighbour, 60° from pointing at a bonded neighbour", "unit_vector": [0.193, 0.136, 0.972], "for_any_lasting_damage_eV": 26.0, "for_a_vacancy_and_an_interstitial_eV": 26.0, "note": "In this direction the damage was watched three times as long as in others, since that of one kick had healed, or seemed to change, after the usual time."}, {"direction": "random direction 1, along [−0.17 1 −0.64], 54° from pointing at a bonded neighbour", "unit_vector": [-0.233, 0.846, -0.48], "for_any_lasting_damage_eV": 16.4, "for_a_vacancy_and_an_interstitial_eV": 16.4, "doubts": ["Some of these results are doubtful; see the notes after them."], "notes_on_the_results": {"doubts": ["At 17.2 eV an atom ends 0.81 bonds from its own site, close to where that site would count as empty or not, so the threshold for a vacancy may rest on our choice of that limit."]}}, {"direction": "random direction 2, along [0.34 0.45 −1], 51° from pointing at a bonded neighbour", "unit_vector": [0.482, 0.396, -0.781], "for_any_lasting_damage_eV": 16.4, "for_a_vacancy_and_an_interstitial_eV": 16.4}, {"direction": "random direction 3, along [−0.36 −1 0.1], 69° from pointing at a bonded neighbour", "unit_vector": [-0.505, -0.86, 0.077], "for_any_lasting_damage_eV": 16.4, "for_a_vacancy_and_an_interstitial_eV": 16.4}, {"direction": "random direction 4, along [−0.82 0.89 1], 38° from pointing at a bonded neighbour", "unit_vector": [-0.728, 0.486, 0.483], "for_any_lasting_damage_eV": 19.7, "for_a_vacancy_and_an_interstitial_eV": 19.7}, {"direction": "random direction 5, along [0.24 −0.08 −1], 35° from pointing at a bonded neighbour", "unit_vector": [0.398, -0.082, -0.914], "for_any_lasting_damage_eV": 19.7, "for_a_vacancy_and_an_interstitial_eV": 23.7}, {"direction": "random direction 6, along [0.71 −0.33 1], 32° from pointing at a bonded neighbour", "unit_vector": [0.772, -0.224, 0.595], "for_any_lasting_damage_eV": 28.4, "for_a_vacancy_and_an_interstitial_eV": 28.4}], "structures": {"about": "Lengths are in Å, positions are Cartesian, and atoms are counted from 0.", "primitive_cell": {"symbols": ["Si", "Si", "Si", "Si", "N", "N", "N", "N", "O", "O"], "cell": [[4.4412, -2.7465, 0.0], [4.4412, 2.7465, 0.0], [0.0, 0.0, 4.8528]], "positions": [[1.5688, -0.8306, 0.0012], [7.3137, 0.8306, 2.4276], [7.3137, -0.8306, 0.0012], [1.5688, 0.8306, 2.4276], [1.9322, -0.6825, 1.6759], [6.9502, 0.6825, 4.1023], [6.9502, -0.6825, 1.6759], [1.9322, 0.6825, 4.1023], [4.4412, 1.5741, 4.5989], [4.4412, -1.5741, 2.1725]]}, "struck_atom_of_the_primitive_cell": 4, "supercell_in_primitive_vectors": [[2, 0, 2], [-2, -1, 1], [2, -2, -2]], "struck_atom_of_the_supercell": {"number": 4, "starts_at": [-6.95, -0.683, 6.529]}}, "run_times": ["a leg of a r²SCAN trajectory in VASP, 209 runs (200 atoms): 203 to 4,652 s each on 32 vCPUs (AMD EPYC, Intel Xeon).", "r²SCAN relaxation after a trajectory, in VASP, 19 runs (200 atoms): 238 to 5,444 s each on 32 vCPUs (AMD EPYC, Intel Xeon)."]}